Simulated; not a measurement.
{"formula": "MgNiRhO4", "space_group": "Imma", "property": "relaxed structure and formation energy", "method": {"name": "r²SCAN+U (U = 2.4 eV on Ni)", "program": "dft", "known_error": "On oxides and halides with a U in our tests, it missed measured formation enthalpies by 0.03 eV per atom and volumes by 1% on average. Its competing phases and elements may have used any of our builds. Put on one zero, their energies agreed within 0.13 meV per atom in nine of ten, but about one magnetic run in fifty ended in another state."}, "notes": ["A learned potential took the relaxation's first steps, and DFT finished it. No distortion of lower symmetry was looked for, except any that an order of spins or orbitals brings, so the crystal may be unstable against one.", "The hull is built from a list of measured and predicted phases of these elements, in the same method. Most of those were relaxed by a learned potential and then loosely by DFT, which in a few left the potential's cell as it was.", "The energies of the metals with a U, and of O₂, F₂ and Cl₂, each have a shift that is fitted to measured formation enthalpies.", "The states at the Fermi level are averaged over about 0.1 eV.", "A label such as O1 counts that element's sites, in the structure's order.", "The formation energy is relative to hcp Mg, Ni's fitted energy, fcc Rh and O₂'s fitted energy.", "Our list of phases has no other structure of this formula, so none was compared.", "The calculation leaves out spin–orbit coupling, which is strong on Rh, and can change or remove the moments, and with them the order and any gap.", "r²SCAN+U can choose the wrong magnetic order, or give one to a crystal that really has none."], "caution": "Some of these results are doubtful; see the notes after them.", "structure": {"cell": {"a": 5.875, "b": 6.025, "c": 8.495}, "sites": [["Mg", "4e", 0, 0.25, 0.6358], ["Ni", "4c", 0.25, 0.25, 0.25], ["Rh", "4a", 0, 0, 0], ["O", "8h", 0, 0.0217, 0.2328], ["O", "8i", 0.2294, 0.25, 0.0028]], "relaxed_in": "r²SCAN+U (U = 2.4 eV on Ni)", "before_relaxation": {"source": "a calculated one from the Alexandria database", "space_group": "Imma", "cell": {"a": 5.94, "b": 6.122, "c": 8.58}, "sites": [["Mg", "4e", 0, 0.25, 0.6368], ["Ni", "4c", 0.25, 0.25, 0.25], ["Rh", "4a", 0, 0, 0], ["O", "8h", 0, 0.0206, 0.2335], ["O", "8i", 0.2287, 0.25, 0.0025]]}}, "values": {"formation_energy_eV_per_atom": -1.632, "energy_above_hull_meV_per_atom": 50, "band_gap_eV": 0.0, "states_at_fermi_level_per_eV_per_atom": 0.42, "unenhanced_sommerfeld_coefficient_mJ_per_K2_per_mol_of_atoms": 0.99, "density_g_per_cm3": 5.52, "volume_Å3_per_atom": 10.74, "magnetic_order": "ferrimagnetic", "kind_of_order_is_decided_in_this_method": true, "net_moment_μB_per_formula_unit": 1.0, "dimensions_of_bonding": 3, "is_polar": false, "nearest_neighbours_Å": {"Mg–O": 1.98, "Rh–O": 1.98, "Ni–O": 2.02}, "neighbours": {"Mg": "4 O at 1.98 Å [MgO₄ tetrahedron]", "Ni": "6 O (4 at 2.02 and 2 at 2.10 Å) [NiO₆ octahedron, angles 83 to 97°]", "Rh": "6 O (2 at 1.98 and 4 at 2.02 Å) [RhO₆ octahedron, angles 84 to 96°]", "O1": "1 Mg at 1.98 Å, 1 Rh at 1.98 Å and 2 Ni at 2.02 Å", "O2": "1 Mg at 1.98 Å, 2 Rh at 2.02 Å and 1 Ni at 2.10 Å"}, "shortest_distances_of_other_pairs_Å": {"Ni–Ni": 2.94, "Ni–Rh": 2.99, "Rh–Rh": 3.01, "Mg–Rh": 3.44, "Mg–Ni": 3.49, "Mg–Mg": 3.52}, "lowest_mixture_of_other_formulas": [{"formula": "RhO2", "space_group": "P4_2/mnm", "share_of_atoms": 0.429, "formation_energy_eV_per_atom": -1.055, "structure_is_from": "the Materials Project"}, {"formula": "MgNi3O4", "space_group": "Pm-3m", "share_of_atoms": 0.286, "formation_energy_eV_per_atom": -1.7, "structure_is_from": "our own calculations"}, {"formula": "Mg3NiO4", "space_group": "Pm-3m", "share_of_atoms": 0.286, "formation_energy_eV_per_atom": -2.607, "structure_is_from": "the Materials Project"}], "energy_above_that_mixture_meV_per_atom": 50}, "notes_on_the_results": {"notes": ["Through its 4 O, Mg shares corners with 6 Ni and 6 Rh. Through its 6 O, Ni shares edges with 2 Ni and 4 Rh, and corners with 6 Mg. Through its 6 O, Rh shares edges with 4 Ni and 2 Rh, and corners with 6 Mg.", "Occupations of the d shells' natural orbitals, out of 1 for each spin, with U = 2.4 eV on Ni: Ni, majority 1.00 × 3, 0.99, 0.92 and minority 1.00 × 3, 0.19, 0.15.", "The electrons with a U may settle in several states, and this is the lowest that a search found in this cell.", "The crystal comes out as a metal with its U, which suits insulators: a U favours moments, and an order of charges or orbitals that would open a gap can be missed."]}, "run_times": {"relaxation_and_ground_state": ["The learned potential PET-OMat, first guess at the structure, which DFT may not use (14 atoms): 15 s on 4 vCPUs (AMD EPYC).", "r²SCAN+U single point (14 atoms, 4×4×4 k-mesh, spin-polarised): 2.2 min on 4 vCPUs (AMD EPYC).", "r²SCAN+U single point, 2 runs (spin-polarised, light settings): 19 s (14 atoms, 192 k-points) and 2.8 min (28 atoms, 96 k-points) on 16 vCPUs (AMD EPYC).", "r²SCAN+U search for the lowest filling of the orbitals, 2 runs (14 atoms, 16 k-points, spin-polarised, light settings): 12 to 24 s each on 4 vCPUs (AMD EPYC).", "r²SCAN+U single point, 7 runs (14 atoms): from 8 s (45 k-points, spin-polarised, light settings) to 19 s (6×6×6 k-mesh, spin-polarised, light settings) on 4 vCPUs (AMD EPYC), summing to 97 s.", "r²SCAN+U single point, 11 runs (spin-polarised): from 12 s (14 atoms, 576 k-points) to 61 s (28 atoms, 288 k-points) on 16 vCPUs (AMD EPYC), summing to 4.4 min.", "r²SCAN+U relaxation, 3 runs (spin-polarised): from 18 s (14 atoms, 288 k-points, 6 steps) to 58 s (14 atoms, 288 k-points, 9 steps) on 16 vCPUs (AMD EPYC), summing to 1.9 min.", "r²SCAN+U single point with band energies, 3 runs (14 atoms, 576 k-points, spin-polarised): from 17 s (bands at 24 k-points) to 34 s (bands at 244 k-points) on 16 vCPUs (AMD EPYC), summing to 70 s.", "Together these used 3.1 vCPU-hours."]}}